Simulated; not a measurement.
{"formula": "KCu2MoCl8", "space_group": "P-1", "property": "relaxed structure and formation energy", "method": {"name": "r²SCAN+U+rVV10 (U = 2.7 eV on Mo)", "program": "dft", "known_error": "On oxides and halides with a U in our tests, it missed measured formation enthalpies by 0.03 eV per atom and volumes by 2% on average. Its competing phases and elements may have used any of our builds. Put on one zero, their energies agreed within 0.13 meV per atom in nine of ten, but about one magnetic run in fifty ended in another state."}, "notes": ["A learned potential took the relaxation's first steps, and DFT finished it. No distortion of lower symmetry was looked for, except any that an order of spins or orbitals brings, so the crystal may be unstable against one.", "The hull is built from a list of measured and predicted phases of these elements, in the same method. Most of those were relaxed by a learned potential and then loosely by DFT, which in a few left the potential's cell as it was.", "The energies of the metals with a U, and of O₂, F₂ and Cl₂, each have a shift that is fitted to measured formation enthalpies.", "A label such as Cl1 counts that element's sites, in the structure's order.", "The formation energy is relative to bcc K, fcc Cu, Mo's fitted energy and Cl₂'s fitted energy.", "Our list of phases has no other structure of this formula, so none was compared.", "r²SCAN binds monovalent Cu in halides too weakly against divalent Cu and the metal, by 0.3 to 0.5 eV for each Cu atom in our tests against measurement. So it makes the real CuCl, CuBr and CuI unstable, and halides with less Cu too stable.", "r²SCAN+U+rVV10 can choose the wrong magnetic order, or give one to a crystal that really has none."], "caution": "Some of these results are doubtful; see the notes after them.", "values": {"formation_energy_eV_per_atom": -1.101, "energy_above_hull_meV_per_atom": 88, "band_gap_eV": 0.23, "gap_is_direct": true, "least_direct_gap_eV": 0.23, "density_g_per_cm3": 3.05, "volume_Å3_per_atom": 24.73, "magnetic_order": "ferrimagnetic", "kind_of_order_is_decided_in_this_method": true, "net_moment_μB_per_formula_unit": 1.0, "dimensions_of_bonding": 3, "is_polar": false, "nearest_neighbours_Å": {"Cu–Cl": 2.23, "Mo–Cl": 2.35, "K–Cl": 3.11}, "neighbours": {"K": "8 Cl at 3.11 to 3.60 Å [2 more Cl at 4.09 Å]", "Cu": "4 Cl at 2.23 to 2.39 Å [CuCl₄, with angles of 96 to 143°]", "Mo": "6 Cl (2 at 2.35, 2 at 2.40 and 2 at 2.46 Å) [MoCl₆ octahedron]", "Cl1": "1 Cu at 2.39 Å, 1 Mo at 2.46 Å (Cu–Cl–Mo 120°) and 1 K at 3.24 Å", "Cl2": "1 Mo at 2.35 Å and 1 K at 3.11 Å", "Cl3": "1 Cu at 2.25 Å and 1 Mo at 2.40 Å (Cu–Cl–Mo 109°)", "Cl4": "2 Cu at 2.23 and 2.28 Å (84° apart) and 2 K at 3.19 and 3.60 Å"}, "shortest_distances_of_other_pairs_Å": {"Cu–Cu": 3.02, "Cu–Mo": 3.78}, "lowest_mixture_of_other_formulas": [{"formula": "CuCl2", "space_group": "C2/m", "share_of_atoms": 0.5, "formation_energy_eV_per_atom": -0.73, "structure_is_from": "the Materials Project"}, {"formula": "K3MoCl6", "space_group": "P2_1/c", "share_of_atoms": 0.278, "formation_energy_eV_per_atom": -1.921, "structure_is_from": "the Materials Project"}, {"formula": "MoCl3", "space_group": "C2/m", "share_of_atoms": 0.222, "formation_energy_eV_per_atom": -1.308, "structure_is_from": "the Materials Project"}], "energy_above_that_mixture_meV_per_atom": 88}, "structure": {"cell": {"a": 5.982, "b": 6.448, "c": 8.268, "alpha": 71.24, "beta": 80.2, "gamma": 82.89}, "sites": [["K", "1a", 0, 0, 0], ["Cu", "2i", 0.4686, 0.5261, 0.8169], ["Mo", "1g", 0, 0.5, 0.5], ["Cl", "2i", 0.0846, 0.507, 0.7794], ["Cl", "2i", 0.1518, 0.8424, 0.3645], ["Cl", "2i", 0.365, 0.3094, 0.4532], ["Cl", "2i", 0.5017, 0.7723, 0.9553]], "relaxed_in": "r²SCAN+U+rVV10 (U = 2.7 eV on Mo)", "before_relaxation": {"source": "a calculated one from the Alexandria database", "space_group": "P-1", "cell": {"a": 6.183, "b": 6.988, "c": 8.37, "alpha": 70.7, "beta": 83.31, "gamma": 86.92}, "sites": [["K", "1a", 0, 0, 0], ["Cu", "2i", 0.4689, 0.5326, 0.8221], ["Mo", "1g", 0, 0.5, 0.5], ["Cl", "2i", 0.1108, 0.4834, 0.772], ["Cl", "2i", 0.1542, 0.8224, 0.3766], ["Cl", "2i", 0.3355, 0.3434, 0.4359], ["Cl", "2i", 0.4599, 0.7638, 0.9657]]}}, "notes_on_the_results": {"notes": ["Through its 4 Cl, Cu shares an edge with 1 Cu, and corners with 2 Mo. Through its 6 Cl, Mo shares corners with 4 Cu. That count leaves out K.", "Occupations of the d shells' natural orbitals, out of 1 for each spin, with U = 2.7 eV on Mo: Mo, majority 0.98 × 2, 0.46, 0.40, 0.39 and minority 0.39, 0.35, 0.20, 0.15, 0.13.", "The electrons with a U may settle in several states, and this is the lowest that a search found in this cell.", "The band gap is direct, at the zone-boundary point k = (0, 0.5, 0). Both edges of the gap belong to the majority spin. The conduction bands are as low at a point near k = (0.17, 0.5, 0.01), to within 0.01 eV. Here k is in the reciprocal axes of the conventional cell.", "The gap in r²SCAN+U+rVV10 may be too narrow, but a U on Mo or W can also open a gap in a crystal that is really a metal."]}, "run_times": {"relaxation_and_ground_state": ["The learned potential PET-MAD, first guess at the structure, which DFT may not use (12 atoms): 18 s on 4 vCPUs (AMD EPYC).", "r²SCAN+U+rVV10 single point, 28 runs (spin-polarised): from 11 s (12 atoms, 48 k-points, light settings) to 43 s (12 atoms, 144 k-points) on 16 vCPUs, summing to 10 min.", "r²SCAN+U+rVV10 single point, 6 runs (12 atoms, light settings): from 20 s (48 k-points) to 26 s (24 k-points, spin-polarised) on 4 vCPUs (Intel Xeon), summing to 2.4 min.", "r²SCAN+U+rVV10 search for the lowest filling of the orbitals, 2 runs (12 atoms, 12 k-points, spin-polarised, light settings): 37 s to 1.8 min each on 4 vCPUs.", "r²SCAN+U+rVV10 relaxation, 4 runs (spin-polarised): from 23 s (12 atoms, 72 k-points, 2 steps) to 84 s (24 atoms, 36 k-points, 5 steps) on 16 vCPUs (Intel Xeon), summing to 3.1 min.", "r²SCAN+U+rVV10 single point with band energies, 3 runs (12 atoms, 144 k-points, spin-polarised): from 15 s (bands at 30 k-points) to 35 s (bands at 266 k-points) on 16 vCPUs, summing to 80 s.", "Together these used 4.2 vCPU-hours."]}}